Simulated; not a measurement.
{"formula": "Mg2Pb", "space_group": "Fm-3m", "property": "an insulator's quasiparticle gap, as photoemission measures it", "method": {"name": "G₀W₀, starting from the crystal as relaxed in r²SCAN", "program": "dft", "settings": {"start": "HSE06"}, "as_run": ["G₀W₀ from HSE06, by the DFT code, on the structure that r²SCAN relaxed in the DFT code, with the screening's full dependence on frequency and without spin–orbit coupling or phonons."], "by_quantity": ["band gap, least direct gap: G₀W₀ from HSE06"], "in_general": "One step of many-body perturbation theory corrects a starting functional's band edges for screened exchange and correlation. Excitons, phonons and spin–orbit coupling, which usually lower absorption edges, are left out. Started from r²SCAN it averaged 0.1 eV above 24 simple solids' measured gaps, and started from HSE06 0.3, scattering by 0.2. From r²SCAN, shallow filled d levels left gaps too narrow, by 1.4 eV in CuCl and 0.5 in ZnO, probably partly because our basis is incomplete. The DFT code calculates the quasiparticle levels. Our own scripts extrapolate them in plane waves and k-points, interpolate the corrections onto the crystal's denser bands, and for heavy atoms may estimate spin–orbit coupling from its effect in r²SCAN."}, "notes": ["G₀W₀ from HSE06, by the DFT code, on the structure that r²SCAN relaxed in the DFT code, with the screening's full dependence on frequency and without spin–orbit coupling or phonons."], "caution": "Some of these results are doubtful; see the notes after them.", "structure": {"cell": {"a": 6.828}, "sites": [["Mg", "8c", 0.25, 0.25, 0.25], ["Pb", "4a", 0, 0, 0]], "relaxed_in": "r²SCAN", "starting_structure": "a measured one from the Crystallography Open Database"}, "values": {"band_gap_by_G₀W₀_from_HSE06_in_eV": 0.38, "least_direct_gap_by_G₀W₀_from_HSE06_in_eV": 0.67, "excess_of_the_least_direct_gap_over_the_band_gap_by_G₀W₀_from_HSE06_in_eV": 0.29}, "notes_on_the_results": {"notes": ["Band gap by G₀W₀: 0.38 eV, indirect, from Γ to X. The least direct gap is 0.67 eV, at Γ.", "In HSE06, G₀W₀'s two edge states lie 0.23 eV apart. With bare exact exchange in place of HSE06's exchange and correlation they would lie 3.8 eV apart, so screening takes back 3.4 eV. The quasiparticles' weights Z are 0.76 at the top and 0.76 at the bottom.", "Convergence: 128 k-points, with the screening and the empty bands cut off at 100 eV, give an unconverged 0.28 eV. Extrapolating the mesh, from 64 and 128 points, changes that by −0.04 eV. Extrapolating the basis, by runs with harder PAW files and cutoffs of up to 400 eV on a coarser mesh, and by a remainder that is fitted to higher cutoffs in small cells, changes it by +0.14 eV. The numerical error is about ±0.06 eV, mostly from the basis.", "So narrow a gap in HSE06 screens too strongly, and one step of GW from it is unreliable. Spin–orbit coupling on Pb can narrow the gap by tenths of an eV or more where its p or d states form a band edge, above all a degenerate one. It leaves r²SCAN with little or no gap, so its effect isn't estimated."], "on_the_method": {"caveats": ["So narrow a gap in HSE06 screens too strongly, and one step of GW from it is unreliable.", "The numerical error is about ±0.06 eV, mostly from the basis."], "uncertainty_of_the_calculation": {"band gap": "0.06 eV"}}}, "run_times": {"this_calculation": ["G₀W₀@HSE06 quasiparticle energies with their ground state, 3 runs (3 atoms, 198 bands, 100 eV screening cutoff): from 42 s (4×4×4 k-mesh) to 75 s (128 k-points) on 4 vCPUs (Intel Xeon), summing to 2.7 min.", "G₀W₀@HSE06 quasiparticle energies with their ground state, 3 runs (3 atoms, 2×2×2 k-mesh): from 59 s (779 bands, 260 eV screening cutoff) to 3.2 min (1,467 bands, 400 eV screening cutoff) on 16 vCPUs (Intel Xeon), summing to 5.4 min.", "r²SCAN single point with band energies (3 atoms, 7×7×7 k-mesh, bands at 9 k-points): 7 s on 4 vCPUs (Intel Xeon).", "r²SCAN+SOC single point with band energies (3 atoms, 6×6×6 k-mesh, with a search for the band edges over many further k-points): 32 s on 4 vCPUs (Intel Xeon).", "Together these used 1.7 vCPU-hours."]}}